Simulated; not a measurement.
{"formula": "Zr4CuSi4", "space_group": "C2/m", "property": "optical response and colour of a metal", "method": {"name": "r²SCAN", "program": "dft", "known_error": "In our tests on 21 metals, its reflectance near 633 nm missed the measured one by 4 percentage points in the median, but by 19 to 28 in copper, TiN and AuAl₂, and in an earlier test by 38 in VN."}, "notes": ["The spectrum is that of independent particles, without local fields or spin–orbit coupling. The free electrons' damping isn't calculated, but taken as 0.1 eV. The transitions between bands are smeared by 0.1 eV, and their lifetimes, which would smooth peaks and dips, are left out.", "A reflectance is a flat surface's at normal incidence, and the colour is that of its mirror reflection in daylight. They and ε are means over polarisations. The film is free-standing and has that mean ε, and the sunlight is AM1.5G. The sphere is far smaller than the wavelength, and a value for a range is a mean over photon energy.", "The lowest plasmon is taken as the first energy at which ε₁ rises through zero with an ε₂ under 2, or under 5 if that zero is sharp. The strongest peak of energy loss can lie far higher. Over 8 eV ε₁ often grazes zero, so the plasmon can be many eV wide, and another zero could have counted. Its energy hasn't been tested against measurement."], "values": {"unscreened_plasma_energy_of_free_electrons_eV": 3.13, "least_unscreened_plasma_energy_over_polarisations_eV": 3.04, "polarisation_of_plasmon_and_onset": "none, as they are those of the mean ε", "lowest_plasmon_eV": 18.02, "interband_onset_eV": null, "reflectance_percent": {"450 nm": 46, "550 nm": 50, "633 nm": 50, "650 nm": 51}, "permittivity_at_633_nm": {"ε1": 4.2, "ε2": 20}, "interband_ε2": {"0.5 eV": 26, "0.75 eV": 33, "1 eV": 34, "1.25 eV": 29, "1.5 eV": 25, "2 eV": 19, "3 eV": 13, "5 eV": 12}, "colour_CIELAB": {"L*": 76, "a*": 0, "b*": 3, "C*": 3}, "sunlight_absorbed_by_an_opaque_piece_percent": 47, "daylight_through_a_10_nm_film_percent": 24, "width_of_hyperbolic_range_eV": 0.0, "absorption_of_a_small_sphere_in_water_um2_per_um3": {"400 to 700 nm": 14, "700 to 1350 nm": 4.7}, "mean_interband_ε2_from_800_to_2500_nm": 30}, "structure": {"cell": {"a": 9.83, "b": 3.783, "c": 8.698, "beta": 109.44}, "sites": [["Zr", "4i", 0.1085, 0, 0.3802], ["Zr", "4i", 0.2442, 0, 0.8424], ["Cu", "2a", 0, 0, 0], ["Si", "4i", 0.3876, 0, 0.386], ["Si", "4i", 0.4639, 0, 0.1482]], "relaxed_in": "r²SCAN", "starting_structure": "a guess, made by putting other elements into another crystal's structure, and relaxing or resizing it with learned potentials"}, "ground_state": {"method": "r²SCAN", "program": "dft", "energy_above_hull_meV_per_atom": 0, "magnetic_order": "none"}, "notes_on_the_results": {"notes": ["The free electrons' plasma energy is 3.13 eV (3.3 along a, 3.0 along b and 3.0 perpendicular to the ab plane). The mean ε₁ first rises through zero at 0.50 eV, but with an ε₂ of 34 that is too damped to count as a plasmon. The lowest zero that is sharp, or has little loss, is the plasmon at 18.02 eV.", "Up to 8 eV, the mean ε₂ of the transitions between bands has a local peak of 34 at 1.0 eV. It is already over 1 at 0.3 eV, the lowest energy that is looked at, so no onset is given. A clear window, in which it stays under 1 just above the plasmon, is looked for only where the plasmon lies under 5 eV.", "At 633 nm, depending on the polarisation, the reflectance runs from 49 to 52%, a contrast of 3 points.", "The absorption of a small sphere of it in water has no strong, clear peak between 0.5 and 5 eV, but rises to 39 μm² per μm³ by 5 eV. The sphere's plasmon needs ε₁ near −3.5 and a small ε₂.", "From 4.51 eV to 5.84 eV, ε₁ is negative for one polarisation and positive for another, and that is the widest of several such stretches. But to count as hyperbolic it has to be larger in size than ε₂ in both, and no such range is 0.05 eV wide. Within that stretch it comes nearest at 5.27 eV, where ε is −1.2 + 11i along c and 1.5 + 13i perpendicular to the bc plane."]}, "run_times": {"this_property": ["r²SCAN single point with independent-particle optics (9 atoms, 400 k-points, 66 empty bands, k·p interpolation between the k-points): 17 min on 16 vCPUs (AMD EPYC)."]}}